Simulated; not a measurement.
{"formula": "ScCoRu2C", "space_group": "P4/mmm", "property": "band gap", "method": {"name": "HSE06, without phonons or spin–orbit coupling", "program": "dft", "known_error": "In our tests HSE06 closed several narrow gaps, of up to 0.3 eV, and an optical one of 0.75 eV. A zero can also be false where the real crystal has a lower symmetry."}, "notes": ["The remaining notes are on the crystal's structure and ground state.", "r²SCAN puts the magnetic metals Cr, Fe and Co too low in energy beside many of their compounds, so one that has been made can seem unstable, most of all where that element is among its competing phases."], "caution": "The crystal's structure or ground state is in some doubt; see the notes after the results.", "structure": {"cell": {"a": 4.082, "c": 3.792}, "sites": [["Sc", "1a", 0, 0, 0], ["Co", "1c", 0.5, 0.5, 0], ["Ru", "2e", 0, 0.5, 0.5], ["C", "1d", 0.5, 0.5, 0.5]], "relaxed_in": "r²SCAN", "starting_structure": "a calculated one from the Open Quantum Materials Database"}, "values": {"band_gap_eV": 0.0}, "ground_state": {"method": "r²SCAN", "program": "dft", "energy_above_hull_meV_per_atom": 12, "band_gap_eV": 0.0, "magnetic_order": "antiferromagnetic"}, "notes_on_the_results": {"notes": ["The remaining notes are on the crystal's structure and ground state.", "Only some starts reach its moments, and DFT often gives such a metal moments that the real one lacks, so this one's may not be real."]}, "run_times": {"this_property": ["HSE06 single point with band energies (10 atoms, 175 k-points, bands at 7 k-points, spin-polarised): 12 min on 16 vCPUs (Intel Xeon).", "HSE06 single point (10 atoms, 175 k-points, spin-polarised): 1.9 min on 16 vCPUs (AMD EPYC).", "Together these used 3.8 vCPU-hours."]}}